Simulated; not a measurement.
{"formula": "Sc6Zn5Sn", "space_group": "Cmmm", "property": "Bader charges", "method": {"name": "r²SCAN, with Bader's analysis of the density", "program": "our DFT code", "known_error": "In our tests on over 100 crystals, our DFT code's and VASP's mean charges of an element differed by 0.01 e in the median, and by about 0.3 e at most, in perchlorates, where our DFT code's match a calculation with all the electrons."}, "notes": ["Sites are numbered by element in the order of the structure's list, and are given only where an element's atoms differ by 0.05 e or more.", "A Bader charge is not an oxidation state: in a salt it's usually smaller, and in an alloy it also counts how the atoms share the space.", "Our own script averages the atoms' charges, and gives any maximum of the density on a bond between two like atoms of a non-metal or metalloid to those atoms.", "Electrons between the atoms, as in an electride, count as an atom's unless the density has a maximum there.", "The values leave out spin–orbit coupling."], "values": {"mean_charges_e": {"Sc": 1.42, "Zn": -1.35, "Sn": -1.75}, "charges_of_unlike_sites_e": {"Zn1": -1.29, "Zn2": -1.49, "Zn3": -1.25}, "mean_basin_volumes_Å3": {"Sc": 12.5, "Zn": 24.4, "Sn": 32.9}}, "structure": {"cell": {"a": 4.759, "b": 14.321, "c": 6.74}, "sites": [["Sc", "4k", 0, 0, 0.2396], ["Sc", "8n", 0, 0.3288, 0.2421], ["Zn", "2b", 0.5, 0, 0], ["Zn", "4i", 0, 0.1644, 0], ["Zn", "4j", 0, 0.1733, 0.5], ["Sn", "2c", 0.5, 0, 0.5]], "relaxed_in": "r²SCAN", "starting_structure": "a calculated one from the Alexandria database"}, "ground_state": {"method": "r²SCAN", "program": "our DFT code", "energy_above_hull_meV_per_atom": 33, "magnetic_order": "none"}, "run_times": {"this_property": ["Our DFT code, r²SCAN single point with Bader charges (12 atoms, 384 k-points): 44 s on 4 vCPUs (AMD EPYC)."]}}